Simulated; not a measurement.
{"formula": "LiSrCrF6", "space_group": "P312", "property": "relaxed structure and formation energy", "method": {"name": "r²SCAN+U (U = 1 eV on Cr)", "program": "dft", "known_error": "On oxides and halides with a U in our tests, it missed measured formation enthalpies by 0.03 eV per atom and volumes by 1% on average. Its competing phases and elements may have used any of our builds. Put on one zero, their energies agreed within 0.13 meV per atom in nine of ten, but about one magnetic run in fifty ended in another state."}, "notes": ["A learned potential took the relaxation's first steps, and DFT finished it. No distortion of lower symmetry was looked for, except any that an order of spins or orbitals brings, so the crystal may be unstable against one.", "The hull is built from a list of measured and predicted phases of these elements, in the same method. Most of those were relaxed by a learned potential and then loosely by DFT, which in a few left the potential's cell as it was.", "The energies of the metals with a U, and of O₂, F₂ and Cl₂, each have a shift that is fitted to measured formation enthalpies.", "In our tests on fluorides of Cr and Co, the method favoured the metal's higher valence by about 0.2 eV per metal atom, which bears on the energy above the hull.", "The formation energy is relative to bcc Li, fcc Sr (ferromagnetic in r²SCAN, unlike the real metal; the moments lower that metal by about 8 meV per Sr atom), Cr's fitted energy and F₂'s fitted energy.", "In our tests on five chlorides and bromides, the gap in r²SCAN with a U was up to 1.5 eV too narrow. We have tested no fluoride, whose gap may be several eV too narrow.", "r²SCAN+U can choose the wrong magnetic order, or give one to a crystal that really has none."], "caution": "Some of these results are doubtful; see the notes after them.", "values": {"formation_energy_eV_per_atom": -3.508, "energy_above_hull_meV_per_atom": 0, "band_gap_eV": 4.21, "gap_is_direct": false, "least_direct_gap_eV": 4.25, "density_g_per_cm3": 3.6, "volume_Å3_per_atom": 13.35, "magnetic_order": "ferromagnetic", "kind_of_order_is_decided_in_this_method": false, "net_moment_μB_per_formula_unit": 3.0, "dimensions_of_bonding": 3, "is_polar": false, "nearest_neighbours_Å": {"Cr–F": 1.91, "Li–F": 2.02, "Sr–F": 2.43}, "neighbours": {"Li": "6 F at 2.02 Å [LiF₆ octahedron, angles 79 to 94°]", "Sr": "6 F at 2.43 Å [SrF₆ octahedron, angles 85 to 98°]", "Cr": "6 F at 1.91 Å [CrF₆ octahedron, angles 84 to 94°]", "F": "1 Cr at 1.91 Å, 1 Li at 2.02 Å and 1 Sr at 2.43 Å"}, "shortest_distances_of_other_pairs_Å": {"Li–Cr": 2.98, "Li–Sr": 3.96, "Sr–Cr": 3.96}, "lowest_mixture_of_other_formulas": [{"formula": "SrCrF5", "space_group": "P2_12_12_1", "share_of_atoms": 0.518, "formation_energy_eV_per_atom": -3.578, "structure_is_by_analogy": true}, {"formula": "Li3CrF6", "space_group": "C2/c", "share_of_atoms": 0.37, "formation_energy_eV_per_atom": -3.155, "structure_is_from": "the Materials Project"}, {"formula": "SrF2", "space_group": "Fm-3m", "share_of_atoms": 0.111, "formation_energy_eV_per_atom": -4.254, "structure_is_from": "the Materials Project"}], "energy_above_that_mixture_meV_per_atom": -12}, "structure": {"cell": {"a": 5.153, "c": 5.225}, "sites": [["Li", "1a", 0, 0, 0], ["Sr", "1d", "1/3", "2/3", 0.5], ["Cr", "1e", "2/3", "1/3", 0], ["F", "6l", 0.349, 0.0408, 0.2076]], "relaxed_in": "r²SCAN+U (U = 1 eV on Cr)", "before_relaxation": {"source": "a calculated one from the Alexandria database", "space_group": "P312", "cell": {"a": 5.267, "c": 5.255}, "sites": [["Li", "1a", 0, 0, 0], ["Sr", "1d", "1/3", "2/3", 0.5], ["Cr", "1e", "2/3", "1/3", 0], ["F", "6l", 0.3502, 0.0399, 0.2096]]}}, "notes_on_the_results": {"notes": ["The lowest orders that were compared lie within 1 meV per magnetic atom of each other, so in this method the crystal would order only below about 10 K, if at all, unless other pairs of spins couple more strongly.", "Through its 6 F, Li shares edges with 3 Cr, and corners with 6 Sr. Through its 6 F, Sr shares corners with 6 Li and 6 Cr. Through its 6 F, Cr shares edges with 3 Li, and corners with 6 Sr.", "Another structure of this formula, one from the Materials Project in space group P-31c, is level with the crystal, and has nearly the same volume.", "The magnetic order is undecided, since the lowest states are too close to rank with confidence.", "The gap depends on the order: in r²SCAN+U and on the same k-points, another state, with opposed spins and no net moment, has a gap that is 0.09 eV wider.", "Occupations of the d shells' natural orbitals, out of 1 for each spin, with U = 1 eV on Cr: Cr, majority 0.98 × 2, 0.97, 0.24 × 2 and minority 0.20 × 2, 0.09 × 3.", "The band gap is indirect, from M to a point near k = (0.66, −0.31, 0.26). Both edges of the gap belong to the majority spin. The least direct gap within one spin lies at L. Here k is in the reciprocal axes of the conventional cell."]}, "run_times": {"relaxation_and_ground_state": ["The learned potential PET-OMat, first guess at the structure, which DFT may not use (9 atoms): 10 s on 4 vCPUs (AMD EPYC).", "r²SCAN+U single point, 11 runs: from 5 s (9 atoms, 96 k-points, spin-polarised, light settings) to 16 s (9 atoms, 8×8×8 k-mesh, spin-polarised) on 4 vCPUs, summing to 93 s.", "r²SCAN+U single point, 3 runs (spin-polarised): from 21 s (18 atoms, 256 k-points) to 1.8 min (36 atoms, 128 k-points) on 16 vCPUs (Intel Xeon), summing to 2.5 min.", "r²SCAN+U relaxation (9 atoms, 81 k-points, spin-polarised, 6 steps): 11 s on 4 vCPUs (AMD EPYC).", "r²SCAN+U single point with band energies, 2 runs (9 atoms, 8×8×8 k-mesh, spin-polarised): 12 s (bands at 65 k-points) and 18 s (bands at 37 k-points) on 16 vCPUs (Intel Xeon).", "r²SCAN+U single point with band energies (9 atoms, 8×8×8 k-mesh, bands at 12 k-points, spin-polarised): 16 s on 4 vCPUs (AMD EPYC).", "Together these used 57 vCPU-minutes."]}}